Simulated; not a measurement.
{"formula": "La5Sb3", "space_group": "P6_3/mcm", "property": "orbital make-up of the electronic states", "method": {"name": "r²SCAN+rVV10, with Löwdin's projections of the states", "program": "our DFT code", "known_error": "In our tests on 61 crystals, our DFT code and VASP agreed within 0.05 eV on a centre and 1 point on a share nine times in ten, but another choice of orbitals often changes a share by 10 to 60% of itself, and typically moves a centre by 0.1 eV, or by 0.3 for an early metal's d and 0.7 for a metal's p."}, "notes": ["Our DFT code projects the states on free atoms' orbitals, made orthogonal by Löwdin's method, and our own script averages over energy, so counts and shares are approximate.", "A shell's centre is the mean energy of the middle 80% of its filled states, over all its element's atoms, and its marks are the means around their 10% and 90% points. Its count includes its share of the bonds, so a formally empty shell has one too.", "Energies are from the Fermi level, and states are counted down to −12 eV, or −17 for La 5d, Sb 5s and Sb 5p. A shell may have gaps between its marks, so its centre is a mean and needn't be a level. Weight in a distant band can pull a mark far out, and the centre too.", "Densities of states are of both spins, and are converged to about 5%, except beside narrow peaks and in dips. Those at the Fermi level are averaged over about 0.1 eV, so beside a steep edge they take in its tail.", "The rest of the states lies in shells that aren't named, such as most elements' outer s, or in no orbital, as between the atoms. Most metals' empty p shells aren't projected on, so their neighbours' counts and shares take in part of that weight.", "The d shell of La is wide enough to take in part of the neighbours' states, so its weight in the filled states and at the Fermi level can be too high.", "The f shell of La is empty in the free atom, so its count is mixed in from other states, and its weight in the filled states and at the Fermi level depends much on the projection.", "These states are calculated without spin–orbit coupling, which would split Sb 5p."], "caution": "The crystal's structure or ground state is in some doubt; see the notes after the results.", "values": {"filled_shells": {"La 5d": {"electrons_per_atom": 2.2, "centre_eV": -1.69, "lower_mark_eV": null, "upper_mark_eV": -0.2}, "La 4f": {"electrons_per_atom": 0.1, "centre_eV": -1.62, "lower_mark_eV": -4.1, "upper_mark_eV": -0.2}, "Sb 5s": {"electrons_per_atom": 1.5, "centre_eV": -9.29, "lower_mark_eV": -9.6, "upper_mark_eV": -8.7}, "Sb 5p": {"electrons_per_atom": 3.6, "centre_eV": -2.58, "lower_mark_eV": -3.6, "upper_mark_eV": -1.7}}, "states_at_the_fermi_level_per_eV_per_atom": 0.81, "mean_states_per_eV_per_atom_in_ranges_from_the_fermi_level": {"−1.5 to 0 eV": 0.52, "−0.3 to 0 eV": 0.96, "0 to 0.3 eV": 0.74, "0 to 1.5 eV": 1.11}, "shares_at_the_fermi_level_percent": {"La 5d": 83, "La 4f": 7, "Sb 5p": 4, "the rest": 7}, "states_at_the_fermi_level_per_eV_per_atom_of_its_element": {"La 5d": 1.07, "La 4f": 0.089, "Sb 5s": 0.006, "Sb 5p": 0.081}}, "structure": {"cell": {"a": 9.542, "c": 6.631}, "sites": [["La", "4d", "1/3", "2/3", 0], ["La", "6g", 0.2549, 0, 0.25], ["Sb", "6g", 0.6167, 0, 0.25]], "relaxed_in": "r²SCAN+rVV10", "starting_structure": "a calculated one from the Materials Project"}, "ground_state": {"method": "r²SCAN+rVV10", "program": "our DFT code", "energy_above_hull_meV_per_atom": 12, "magnetic_order": "ferromagnetic", "kind_of_order_is_decided_in_this_method": false}, "notes_on_the_results": {"notes": ["Part of La 5d lies far down, among the s bands, which pull its lower mark down to −5.7 eV, so that isn't given as a value.", "Within 1.5 eV of the Fermi level the density of states, per eV and atom and averaged over about 0.1 eV, is highest (2.46) at the upper end of that range. Within 1.5 eV of the Fermi level it is lowest (0.036) at −1.25 eV.", "The remaining notes are on the crystal's structure and ground state.", "Learned potentials relaxed some other structures of this formula and put them higher, and DFT didn't calculate them, so one may still be lower.", "The magnetic order is undecided, since the lowest states are too close to rank with confidence. DFT often gives a metal weak moments that the real one lacks, so this one's may not be real."]}, "run_times": {"this_property": ["Our DFT code, r²SCAN+rVV10 single point with density of states, 3 runs (16 atoms, 640-point k-mesh for the density of states, spin-polarised): from 2.0 min (150 k-points) to 3.7 min (392 k-points) on 16 vCPUs (AMD EPYC), summing to 8.2 min."]}}